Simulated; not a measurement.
{"formula": "V5Se2S6", "space_group": "C2/m", "property": "band gap and magnetic moments under pressure", "method": {"name": "r²SCAN, from cells of slightly less and more volume with the shape and atoms relaxed, at 0 K", "program": "dft", "known_error": "In our tests of r²SCAN on nine mostly stiff crystals without moments, the gap's dE/d ln V was on average 1.0 eV from the measured one and its dE/dP 7 meV per GPa, though a soft crystal's error per GPa can be many times that, and those tests say nothing of a magnet's slopes."}, "notes": ["The remaining notes are on the crystal's structure and ground state.", "r²SCAN can choose the wrong magnetic order, or give one to a crystal that really has none."], "caution": "Some of these results are doubtful; see the notes after them.", "structure": {"cell": {"a": 11.406, "b": 7.019, "c": 8.175, "beta": 133.5}, "sites": [["V", "2a", 0, 0, 0], ["V", "4h", 0, 0.2106, 0.5], ["V", "4i", 0.2427, 0, 0.955], ["Se", "4i", 0.3055, 0, 0.3294], ["S", "4i", 0.2112, 0, 0.6461], ["S", "8j", 0.0513, 0.2419, 0.8401]], "relaxed_in": "r²SCAN", "starting_structure": "a calculated one, made by putting other elements into a structure from the Materials Project or the Crystallography Open Database and relaxing it with the learned potential PET-OMat"}, "values": {"gap_slope_with_pressure_meV_per_GPa": -4.6, "gap_slope_with_log_volume_eV": 0.32, "least_direct_gap_slope_with_log_volume_eV": 0.05, "log_moment_slope_with_log_volume": 0.32, "hydrostatic_bulk_modulus_GPa": 69.2}, "ground_state": {"method": "r²SCAN", "program": "dft", "energy_above_hull_meV_per_atom": 5, "band_gap_eV": 0.18, "magnetic_order": "ferromagnetic"}, "notes_on_the_results": {"notes": ["With 1% less and more volume (steps of 0.01 in ln V), and the shape and atoms relaxed, in the same magnetic order, the pressure changes by +0.72 and −0.67 GPa, which is a bulk modulus of 69.2 GPa. Each 1% of volume changes a by 0.49%, b by 0.27% and c by 0.33%, and the angles too.", "The r²SCAN gap changes by −4 meV when squeezed and by +3 meV when stretched, so dE/d ln V is 0.32 eV and dE/dP is −4.6 meV per GPa.", "The least direct gap changes by −1 meV when squeezed and by 0 meV when stretched, so its dE/d ln V is 0.05 eV and its dE/dP is −0.7 meV per GPa.", "The integral of the spin density's size, which is 0.86 μB per atom, changes by −0.33% when squeezed and by +0.31% when stretched, so d ln m/d ln V is 0.32. The net moment doesn't change.", "A slope of under 1 eV in the volume is within the method's error, so even its sign is unsure.", "The remaining notes are on the crystal's structure and ground state.", "Calculated moments can open a gap as narrow as this crystal's in one that is really a metal, as r²SCAN's do in TaSe₂, though a real gap may also be wider."]}, "run_times": {"this_property": ["r²SCAN relaxation in a fixed cell, 7 runs (13 atoms, 180 k-points, spin-polarised): from 14 s (1 step) to 52 s (5 steps) on 16 vCPUs (AMD EPYC), summing to 3.5 min.", "r²SCAN single point with band energies, 3 runs (13 atoms, 180 k-points, bands at 175 k-points, spin-polarised): 19 to 24 s each on 16 vCPUs (AMD EPYC), summing to 67 s.", "Together these used 73 vCPU-minutes."]}}